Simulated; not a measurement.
{"formula": "MgMnCu4", "space_group": "F-43m", "property": "plasma frequency and Fermi velocity", "method": {"name": "r²SCAN", "program": "The DFT code and BoltzTraP2 26.3.1", "known_error": "In our tests on 28 metals, its plasma frequencies missed the measured ones by 13% in the median and were mostly too high, most of all in the magnets Fe and FeSn, at 1.7 and 2.6 times the measured."}, "notes": ["BoltzTraP2 interpolated the bands from 560 irreducible k-points. The sums over the Fermi surface are at 300 K, without spin–orbit coupling. The plasma frequency is Drude's, unscreened. All electrons are taken to have one mean free path λ, which isn't calculated. Correlations that make electrons heavier are left out.", "These are the figures of the magnetic order that is given, and can change much with that order.", "The remaining notes are on the crystal's structure and ground state.", "r²SCAN can give a metal moments that are too large, or that the real one lacks, and can choose the wrong order."], "structure": {"cell": {"a": 6.869}, "sites": [["Mg", "4a", 0, 0, 0], ["Mn", "4c", 0.25, 0.25, 0.25], ["Cu", "16e", 0.6249, 0.6249, 0.6249]], "relaxed_in": "r²SCAN", "starting_structure": "a calculated one from the Alexandria database"}, "values": {"plasma_frequency_eV": 5.95, "rms_fermi_velocity_1e5_m_per_s": 6.74, "resistivity_times_mean_free_path_1e-16_ohm_m2": 10.3, "spin_polarisation_of_current_percent": 11}, "ground_state": {"method": "r²SCAN", "program": "dft", "energy_above_hull_meV_per_atom": 26, "magnetic_order": "ferromagnetic"}, "notes_on_the_results": {"notes": ["The mean plasma frequency is 4.44 eV for the majority spin and 3.97 eV for the minority spin, which add in squares. In these sums the two spins have 0.15 and 0.25 states per eV and atom, with root-mean-square velocities of 8.13 and 5.71 × 10⁵ m/s. With one relaxation time, the current's spin polarisation is 11%, in favour of the majority spin."]}, "run_times": {"this_property": ["r²SCAN single point with band energies, 2 runs (6 atoms, 12×12×12 k-mesh, spin-polarised): 31 s (bands at 45 k-points) and 40 s (bands at 104 k-points) on 4 vCPUs (AMD EPYC).", "r²SCAN single point with band energies, 5 runs (6 atoms, 12×12×12 k-mesh, spin-polarised): from 16 s to 23 s (both of those: bands at 320 k-points) on 16 vCPUs (AMD EPYC), summing to 98 s.", "BoltzTraP2, band interpolation and Boltzmann transport, 4 runs (6 atoms, 10 bands): from 22 s (45 irreducible k-points) to 31 s (560 irreducible k-points) on 4 vCPUs (AMD EPYC), summing to 1.7 min.", "Together these used 38 vCPU-minutes."]}}